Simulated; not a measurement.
{"formula": "PdCuAs6", "space_group": "C2/m", "property": "electric field gradients and quadrupole couplings", "method": {"name": "r²SCAN", "program": "dft", "known_error": "In our tests on 74 crystals, 83 quadrupole couplings of various elements lay typically 10% from the measured ones, and within 25% four times in five, though small ones can be far off."}, "notes": ["The gradients are for atoms at rest. Vzz is the tensor's principal value of largest size. A coupling is the size of eQVzz/h, for the isotope's tabulated quadrupole moment Q (Stone, IAEA, INDC(NDS)-0833, 2021). A site's number counts its element's sites in the structure's order."], "caution": "Some of these results are doubtful; see the notes after them.", "values": {"sites": {"Pd": {"Vzz_1e21_V_per_m2": null}, "Cu": {"Vzz_1e21_V_per_m2": 0.87, "asymmetry": 0.55, "Vzz_axis": "at 48° to its shortest bond (to As)", "isotope": "63Cu", "quadrupole_coupling_size_MHz": 4.61, "highest_NQR_line_MHz": 2.42}, "As1": {"Vzz_1e21_V_per_m2": 7.57, "asymmetry": 0.78, "isotope": "75As", "quadrupole_coupling_size_MHz": 57.0, "highest_NQR_line_MHz": 31.2}, "As2": {"Vzz_1e21_V_per_m2": 9.93, "asymmetry": 0.97, "isotope": "75As", "quadrupole_coupling_size_MHz": 74.7, "highest_NQR_line_MHz": 42.8}, "As3": {"Vzz_1e21_V_per_m2": 8.32, "asymmetry": 0.88, "isotope": "75As", "quadrupole_coupling_size_MHz": 62.5, "highest_NQR_line_MHz": 35.1}, "As4": {"Vzz_1e21_V_per_m2": 8.31, "asymmetry": 0.93, "isotope": "75As", "quadrupole_coupling_size_MHz": 62.5, "highest_NQR_line_MHz": 35.5}}}, "structure": {"cell": {"a": 12.197, "b": 8.648, "c": 8.622, "beta": 134.88}, "sites": [["Pd", "4e", 0.25, 0.25, 0], ["Cu", "4f", 0.25, 0.25, 0.5], ["As", "4i", 0.1411, 0, 0.7831], ["As", "4i", 0.1449, 0, 0.4983], ["As", "8j", 0.0021, 0.3558, 0.1453], ["As", "8j", 0.1446, 0.3564, 0.6432]], "relaxed_in": "r²SCAN", "starting_structure": "a calculated one from the Alexandria database"}, "ground_state": {"method": "r²SCAN", "program": "dft", "energy_above_hull_meV_per_atom": 49, "magnetic_order": "none"}, "notes_on_the_results": {"notes": ["In 10²¹ V/m², Vzz comes out as +1.05 (asymmetry 0.84) at Pd. That isn't given as a value, since it's what is left of large parts that cancel, on which our codes have disagreed.", "At Cu, a coarser mesh of k-points changes the gradient by 12%.", "By Löwdin's projections, Cu's d orbitals hold 9.64 electrons, and dxy + dx²−y² − (dxz + dyz)/2 − dz² is −0.03, with z along the axis of Vzz. These counts move charge from anions to cations, so they compare only between sites with like neighbours, and to about 0.03 electron. A positive imbalance makes Vzz more positive, but uneven p orbitals, which aren't counted, often outweigh it.", "At As1, As2, As3 and As4, a coarser mesh of k-points may change the gradient by up to a quarter, or by 0.04 × 10²¹ V/m² where it is small.", "Where the asymmetry is near 1, Vzz's sign and axis say little."]}, "run_times": {"this_property": ["r²SCAN single point with electric field gradients, 2 runs (16 atoms): 18 s (256 k-points) and 53 s (576 k-points) on 16 vCPUs.", "r²SCAN single point (16 atoms, 256 k-points): 20 s on 16 vCPUs (AMD EPYC).", "Together these used 24 vCPU-minutes."]}}